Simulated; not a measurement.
{"property": "formation energy and charge levels of a defect in a 2D semiconductor or insulator", "host": "monolayer WSSe (Janus 2H)", "formula": "WSSe", "defect": "Si on a site of Se", "symbol": "Si_Se", "series": ["Atoms on a site of Se, in monolayer WSSe, with what is put in changing", "Monolayers with Si on the site of an anion, with the host changing"], "method": "Plane-wave PAW DFT in our DFT code, on a free-standing monolayer that repeats only in its plane, with no symmetry and no vibrations. r²SCAN+rVV10 made 77 rough relaxations in a cell of 48 sites at one k-point, from different sites, remade bonds, random moves and net spins, and from the lowest neutral shapes among 120 relaxations in a learned potential. The search had no starts from the learned potential PET-MAD. In 3,051 other cases its starts gave a neutral form over 0.1 eV (4% of a typical gap) below the other first starts' in 1.0%, and such a form of another defect in 2.4%. That test covered only neutral states. r²SCAN+rVV10 relaxed the lowest few at each charge in the main cell of 108 sites at Γ, and HSE06, which has no dispersion here, relaxed the lowest few of those, and each charge's shape at the next. r²SCAN+rVV10 also tried HSE06's lowest. rev-vdW-DF2 relaxed only r²SCAN+rVV10's lowest, or failing that HSE06's. Each of these three functionals has its own lattice, which is held. Forces were brought under 0.025 eV/Å. The charges from −2 to +2 were tried. The screened hybrid is a single point on HSE06's structure. It is r²SCAN with a share of exact exchange that follows the sheet's calculated screening, from 7% at short range to 100% at long range. Spin–orbit coupling is only in the values that name it, which are single points with any moment along the normal. Each listed charge's lowest state in the main cell was tested by our DFT code's search for lower electronic states. A charged cell is corrected to a lone defect by our own form of the dielectric-slab correction (after Komsa and others, Phys. Rev. X 4, 031044), with r²SCAN+rVV10's static polarisabilities and the far atoms' potentials.", "lab_check_and_known_error": "This kind missed its lab check for levels, sites and ionisation energies, and passed it for the type of doping. The levels were measured by tunnelling in Mo and W dichalcogenides on substrates, while these sheets are free, and are themselves uncertain by 0.1 to 0.35 eV. With spin–orbit shifts added, HSE06's one-electron levels missed 21 measured depths by 0.30 eV on average (14% of the gap, against a mark of 10%), mostly by being shallower, and ordered 87% of clearly different pairs rightly. Its charge transition levels missed 12 by 0.29 eV (15%), the screened hybrid's by 0.27 (14%), and both ordered only 55% rightly. HSE06 had the measured type of doping in 24 of 26 cases, and the site, shape or spin in 10 of 14, some of them measured on thicker crystals, and two hosts' ionisation energies missed by 3% on average. Before doubtful measurements were set aside those were 25 of 29, 10 of 15 and, for three hosts, 6%. No formation energy was checked against a measurement. In r²SCAN+rVV10, and mostly in Mo and W dichalcogenides, a cell about twice as large moved formation energies and levels by 0.02 eV on average (under 1% of the mean energy or gap), though a shallow carrier's can move by 0.2. In that functional VASP repeated 49 formation energies to 0.02 eV on average (0.7% of their mean size), and 99 levels to under 0.01 eV (0.3% of the gap). In 59 cases from across this kind, a search with three times the starts found an HSE06 state that was over 0.1 eV lower (4% of a typical gap) at 10 of 195 charges, by up to 0.85 eV, though at none in a Mo or W dichalcogenide.", "definitions": "A defect counts as named while its guests stay near their sites and no other atom leaves its own by most of a bond. Other defects of the same atoms, such as swaps, weren't searched in full. Charge transition levels are thermodynamic, between the lowest shapes and spins found at each charge, and include the weakly screened energy of charging a sheet in vacuum. Of the band gaps, only the screened hybrid's and G₀W₀'s have that energy too, so a level just beyond another method's edge (a negative depth) can be inside a free sheet's gap. The screened hybrid's depths can be a few tenths of an eV too large, as its gap is mostly wider than G₀W₀'s and lacks spin–orbit coupling. A substrate or a dielectric would narrow the gap, and make donors and acceptors shallower. A carrier spreads over the cell if its mean weight on the outer half of the atoms is over 60% of that on all. A charge that is only such a carrier isn't counted, and a method that doesn't hold a charge has no value for its levels. A defect that is positive at mid-gap acts as a donor, and one that is negative as an acceptor, while a neutral one may still be a deep trap. There two charges are given where a level lies within 0.1 eV, and a neutral defect's spread carrier counts as given up. The screening length is 2π times the in-plane polarisability. One-electron levels are Kohn–Sham eigenvalues above that method's valence band, aligned by the far atoms with no charge correction. They're among the ten bands on either side of the last filled one, less those that spread over the cell. Without spin or spin–orbit coupling each holds two electrons. HSE06's solid reservoirs have r²SCAN+rVV10's cells, which are scaled to its own minimum unless they hold layers, chains or molecules. In a limit that is rich in one of the host's elements, the monolayer sets the other's, and no further compound is considered. A method in which the monolayer is unstable against its elements has no such limits. Heights count from the bent sheet, and nearest atoms are in Å from the defect's middle, with z along the normal. Moments are Hirshfeld's. A small v is a vacancy.", "notes": ["Si_Se(+1) has another spin within 0.05 eV in HSE06, so its spin is undecided.", "At the charge +2, HSE06 didn't hold a further hole at the defect.", "In the screened hybrid the charge +1 is stable over less than 0.15 eV, which is within the method's error.", "In the screened hybrid the charge -2 is stable over less than 0.15 eV, which is within the method's error."], "host_values": {"vacuum": "Energies count from the mean of the two faces' vacuum levels. In HSE06 that of the S face, at positive z, lies 0.74 eV above the Se face's.", "lattice_constants_Å": {"HSE06": [3.222], "r²SCAN+rVV10": [3.234], "rev-vdW-DF2": [3.238]}, "bonds_in_HSE06_Å": {"W–S": [2.41], "W–Se": [2.52]}, "band_gap_eV": {"HSE06": 2.24, "screened hybrid": 2.76, "r²SCAN+rVV10": 1.85, "rev-vdW-DF2": 1.74, "r²SCAN+rVV10 with spin–orbit coupling": 1.58, "G₀W₀ from r²SCAN, on HSE06's structure": 2.54}, "valence_band_from_the_vacuum_eV": {"HSE06": -5.82, "screened hybrid": -6.12, "r²SCAN+rVV10": -5.67, "rev-vdW-DF2": -5.64, "r²SCAN+rVV10 with spin–orbit coupling": -5.43}, "static_screening_length_in_r²SCAN+rVV10_Å": 41.2, "formation_energy_eV_per_formula_unit": {"HSE06": -2.31, "r²SCAN+rVV10": -2.05, "rev-vdW-DF2": -1.95}}, "formation_energy_when_neutral_eV": {"from diamond-structure Si and solid Se (P3_121)": {"HSE06": 3.43, "r²SCAN+rVV10": 3.41, "rev-vdW-DF2": 3.16}}, "charge_with_the_Fermi_level_at_mid_gap": {"HSE06": "-1", "screened hybrid": "-1", "r²SCAN+rVV10": "-1", "rev-vdW-DF2": "-1"}, "charges_stable_within_the_gap": {"HSE06": [0, -1], "screened hybrid": [1, 0, -1, -2]}, "charge_transition_levels": [{"transition": "(+1/0)", "caution": "Some of these results are doubtful; see the notes after them.", "from_the_vacuum_eV": {"HSE06": -6.16, "screened hybrid": -6.08, "r²SCAN+rVV10": -6.01, "rev-vdW-DF2": -6.04}, "above_the_valence_band_eV": {"HSE06": -0.35, "screened hybrid": 0.04, "r²SCAN+rVV10": -0.34, "rev-vdW-DF2": -0.4}, "below_the_conduction_band_eV": {"HSE06": 2.59, "screened hybrid": 2.73, "r²SCAN+rVV10": 2.19, "rev-vdW-DF2": 2.15}, "notes_on_the_results": {"caution": ["The defect overlaps its images, so this value depends on the cell's size. In r²SCAN+rVV10 it moves by -0.17 eV from Γ to the zone's boundary. At the charge +1 the carrier is lower when spread over the cell in HSE06 and r²SCAN+rVV10, where a higher state that holds it is counted."]}}, {"transition": "(0/-1)", "from_the_vacuum_eV": {"HSE06": -4.9, "screened hybrid": -4.98, "r²SCAN+rVV10": -4.95, "rev-vdW-DF2": -4.89, "r²SCAN+rVV10 with spin–orbit coupling": -4.93}, "above_the_valence_band_eV": {"HSE06": 0.91, "screened hybrid": 1.13, "r²SCAN+rVV10": 0.72, "rev-vdW-DF2": 0.75, "r²SCAN+rVV10 with spin–orbit coupling": 0.49}, "below_the_conduction_band_eV": {"HSE06": 1.33, "screened hybrid": 1.63, "r²SCAN+rVV10": 1.13, "rev-vdW-DF2": 0.99, "r²SCAN+rVV10 with spin–orbit coupling": 1.09}}, {"transition": "(-1/-2)", "from_the_vacuum_eV": {"HSE06": -3.36, "screened hybrid": -3.35, "r²SCAN+rVV10": -3.38, "rev-vdW-DF2": -3.58, "r²SCAN+rVV10 with spin–orbit coupling": -3.39}, "above_the_valence_band_eV": {"HSE06": 2.46, "screened hybrid": 2.76, "r²SCAN+rVV10": 2.28, "rev-vdW-DF2": 2.06, "r²SCAN+rVV10 with spin–orbit coupling": 2.04}, "below_the_conduction_band_eV": {"HSE06": -0.22, "screened hybrid": 0.0, "r²SCAN+rVV10": -0.43, "rev-vdW-DF2": -0.32, "r²SCAN+rVV10 with spin–orbit coupling": -0.46}}], "agreement_of_the_methods": "HSE06, r²SCAN+rVV10 and rev-vdW-DF2 agree on the sign of the formation energy from the elements, and span 0.27 eV, or 8% of the largest. HSE06, screened hybrid, r²SCAN+rVV10 and rev-vdW-DF2 agree on its charge at mid-gap. From the vacuum, the 4 functionals' (+1/0) levels span 0.15 eV, or 7% of HSE06's gap. From the vacuum, the 4 functionals' (0/-1) levels span 0.09 eV, or 4% of HSE06's gap. From the vacuum, the 4 functionals' (-1/-2) levels span 0.23 eV, or 10% of HSE06's gap.", "states": [{"charge": 1, "method": "HSE06", "net_spin_μB": 3, "structure": "One Si lies on a site of Se, with 3 W at 2.50 Å.", "largest_moments_μB": ["Si 0.84", "W 0.32", "W 0.32", "W 0.32", "W 0.08", "W 0.08", "W 0.08"], "Bader_charges_e": ["Si +0.14"], "one_electron_levels_in_the_gap_eV": {"HSE06": ["0.41 (×2): down, empty, 58% on W, 16% on S, 14% on Si, 12% on Se", "1.04: down, empty, 49% on Si, 30% on W, 14% on Se, 7% on S"]}, "charge_correction_eV": 0.74, "nearest_atoms": ["Si 0.00 0.00 -1.53", "W 1.59 0.92 0.16", "W 0.00 -1.83 0.16", "W -1.59 0.92 0.16", "Se -1.59 2.76 -1.57", "Se 1.60 -2.76 -1.57", "Se 3.19 0.00 -1.57", "Se 1.59 2.76 -1.57", "Se -3.19 0.00 -1.57", "Se -1.60 -2.76 -1.57", "S 0.00 0.00 1.72"], "next_states_found": [{"higher_by_eV": {"HSE06": 0.03}, "net_spin_μB": 1, "structure": "One Si lies 0.10 Å inwards and 0.09 Å sideways from a site of Se, with 3 W at 2.45 (×2) and 2.53 Å."}]}, {"charge": 0, "method": "HSE06", "net_spin_μB": 0, "structure": "One Si lies 0.54 Å inwards from a site of Se, with 3 W at 2.36 Å and 1 S at 2.56 Å.", "Bader_charges_e": ["Si +0.49"], "one_electron_levels_in_the_gap_eV": {"HSE06": ["1.52: empty, 47% on Si, 28% on W, 15% on Se, 11% on S"], "r²SCAN+rVV10 with spin–orbit coupling": ["0.89 (×2): empty"]}, "nearest_atoms": ["Si 0.00 0.00 -1.05", "W 0.00 -2.04 0.15", "W -1.76 1.02 0.15", "W 1.76 1.02 0.15", "S 0.00 0.00 1.51", "Se -1.62 2.80 -1.59", "Se -3.24 0.00 -1.59", "Se 1.62 -2.80 -1.59", "Se 3.24 0.00 -1.59", "Se -1.62 -2.80 -1.59", "Se 1.62 2.81 -1.59", "W 3.22 -1.86 0.11"], "next_states_found": [{"higher_by_eV": {"HSE06": 0.16}, "net_spin_μB": 2, "structure": "One Si lies 0.10 Å inwards and 0.06 Å sideways from a site of Se, with 3 W at 2.44, 2.48 and 2.52 Å."}, {"higher_by_eV": {"HSE06": 0.24}, "net_spin_μB": 0, "structure": "One Si lies 0.11 Å inwards and 0.05 Å sideways from a site of Se, with 3 W at 2.44, 2.46 and 2.52 Å. Its moments are opposed (a broken-symmetry state), so this isn't a true gap between multiplets."}]}, {"charge": -1, "method": "HSE06", "net_spin_μB": 1, "structure": "One Si lies 0.16 Å inwards from a site of Se, with 3 W at 2.45 Å.", "largest_moments_μB": ["Si 0.60", "W 0.06", "W 0.06", "W 0.06"], "Bader_charges_e": ["Si +0.18"], "one_electron_levels_in_the_gap_eV": {"HSE06": ["0.09: up, filled, 49% on W, 23% on Si, 17% on S, 12% on Se", "0.20 (×2): down, filled, 65% on W, 15% on S, 13% on Se, 7% on Si", "1.81: down, empty, 47% on Si, 29% on W, 16% on Se, 8% on S"], "r²SCAN+rVV10 with spin–orbit coupling": ["0.17: filled", "1.25: empty"]}, "charge_correction_eV": 0.77, "nearest_atoms": ["Si 0.00 0.00 -1.42", "W 0.00 -1.89 0.14", "W -1.63 0.94 0.14", "W 1.63 0.94 0.14", "S 0.00 0.00 1.65", "Se -1.60 2.77 -1.58", "Se 1.60 -2.77 -1.58", "Se 3.19 0.00 -1.58", "Se 1.60 2.77 -1.58", "Se -3.19 0.00 -1.58", "Se -1.60 -2.77 -1.58"]}, {"charge": -2, "method": "HSE06", "net_spin_μB": 0, "structure": "One Si lies 0.06 Å outwards from a site of Se, with 3 W at 2.55 Å.", "Bader_charges_e": ["Si +0.02"], "one_electron_levels_in_the_gap_eV": {"HSE06": ["0.03: filled, 54% on W, 33% on S, 10% on Se", "0.61 (×2): filled, 55% on W, 17% on Si, 15% on S, 12% on Se", "0.87: filled, 52% on Si, 29% on W, 13% on Se, 6% on S"], "r²SCAN+rVV10 with spin–orbit coupling": ["0.41 (×2): filled", "0.45 (×2): filled", "0.68 (×2): filled"]}, "charge_correction_eV": 3.16, "nearest_atoms": ["Si 0.00 0.00 -1.63", "W 0.00 -1.83 0.15", "W -1.59 0.92 0.15", "W 1.59 0.92 0.15", "Se -1.59 2.74 -1.57", "Se 1.58 -2.74 -1.57", "Se 3.17 0.01 -1.57", "Se 1.59 2.74 -1.57", "Se -3.16 0.01 -1.57", "Se -1.58 -2.74 -1.57", "S 0.00 0.00 1.70"]}], "lowest_neutral_shapes_of_the_search": [{"method": "r²SCAN+rVV10, roughly, in the small cell", "above_the_lowest_eV": 0.0, "net_spin_μB": 0, "structure": "One Si lies 0.53 Å inwards from a site of Se, with 3 W at 2.37 Å and 1 S at 2.56 Å."}, {"method": "r²SCAN+rVV10, roughly, in the small cell", "above_the_lowest_eV": 0.08, "net_spin_μB": 2, "structure": "One Si lies 0.09 Å inwards and 0.05 Å sideways from a site of Se, with 3 W at 2.44 and 2.50 (×2) Å."}, {"method": "r²SCAN+rVV10, roughly, in the small cell", "above_the_lowest_eV": 0.38, "net_spin_μB": 0, "structure": "One Si lies 0.23 Å outwards and 0.08 Å sideways from a site of Se, with 3 W at 2.63 (×2) and 2.68 Å."}], "run_times": ["r²SCAN+rVV10 single point in our DFT code (48 atoms): 16 s on 4 vCPUs (AMD EPYC).", "r²SCAN+rVV10 rough relaxations of the search, up to eight in turn, in our DFT code, 20 runs (48 atoms): 61 to 991 s each on 4 vCPUs (AMD EPYC 9755).", "relaxations with a learned potential, and not DFT (48 atoms): 6 s on one shared H100.", "r²SCAN+rVV10 single point in our DFT code, 6 runs (108 atoms): 33 to 143 s each on 16 vCPUs (AMD EPYC, AMD EPYC 9755, Intel Xeon 6975P-C).", "r²SCAN+rVV10 relaxation in our DFT code, 13 runs (108 atoms): 73 to 363 s each on 16 vCPUs (AMD EPYC 9755, Intel Xeon 6975P-C).", "HSE06 single point in our DFT code (108 atoms): 14 s on one H200.", "HSE06 relaxation in our DFT code, 13 runs (108 atoms): 13 to 36 s each on one H100.", "HSE06 search for a lower electronic state in our DFT code, 4 runs (108 atoms): 32 to 61 s each on one H100.", "r²SCAN+rVV10 search for a lower electronic state in our DFT code, 5 runs (108 atoms): 319 to 777 s each on 16 vCPUs (AMD EPYC 9755, Intel Xeon Platinum 8375C).", "screened hybrid single point in our DFT code (108 atoms): 34 s on one H200.", "screened hybrid single point with a search for a lower electronic state in our DFT code, 4 runs (108 atoms): 37 to 79 s each on one H100.", "rev-vdW-DF2 single point in our DFT code (108 atoms): 26 s on 16 vCPUs (AMD EPYC).", "rev-vdW-DF2 relaxation with a search for a lower electronic state in our DFT code, 4 runs (108 atoms): 72 to 205 s each on 16 vCPUs (AMD EPYC 9755, Intel Xeon 6975P-C).", "r²SCAN+rVV10 spin–orbit single point in our DFT code (108 atoms): 15 s on one H200.", "r²SCAN+rVV10 spin–orbit single point with a search for a lower electronic state in our DFT code, 4 runs (108 atoms): 19 to 61 s each on one H100."]}